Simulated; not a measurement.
{"formula": "ZnFe2O4", "space_group": "Fd-3m", "property": "the elastic constants, and the bulk, shear and Young's moduli", "method": {"name": "small strains, starting from the crystal as relaxed in revPBE+D3", "program": "our DFT code", "run_in": "revPBE+D3", "as_run": ["Our DFT code strained the relaxed crystal, in revPBE+D3."], "in_general": "The cell is strained slightly along each independent direction, its atoms are relaxed, and the elastic constants are read from the stresses, in the ground state's own method and magnetic order. The moduli are Hill's means for a dense polycrystal at 0 K. They say how a perfect crystal gives at first, and nothing of when it yields or breaks. Our DFT code, VASP or ABINIT gives the forces and stresses, and our own scripts fit the constants to them. Outside our DFT code they also relax the atoms, and they correct VASP's stress for its cutoff."}, "notes": ["Our DFT code strained the relaxed crystal, in revPBE+D3."], "structure": {"origin_choice": 2, "cell": {"a": 8.466}, "sites": [["Zn", "8a", 0.125, 0.125, 0.125], ["Fe", "16d", 0.5, 0.5, 0.5], ["O", "32e", 0.2604, 0.2604, 0.2604]], "relaxed_in": "revPBE+D3", "starting_structure": "a measured one from the Crystallography Open Database"}, "values": {"bulk_modulus_in_GPa": 157, "shear_modulus_in_GPa": 57, "Young's_modulus_in_GPa": 152}, "notes_on_the_results": {"notes": ["Elastic constants in GPa (atoms relaxed under strains of about 1%, averaged over magnetic domains): C₁₁ = 206, C₁₂ = 132, C₄₄ = 75.7.", "A polycrystal, by Hill's mean: bulk modulus 157 GPa, shear modulus 56.8 GPa, Young's modulus 152 GPa, Poisson's ratio 0.34."]}, "run_times": {"this_calculation": ["Our DFT code, revPBE+D3 relaxation in a fixed cell for the elastic constants, 5 runs (28 atoms, 968 k-points, spin-polarised): from 4.5 min (2 steps) to 44 min (6 steps) on 16 vCPUs (Intel Xeon), summing to 2.4 h."]}}